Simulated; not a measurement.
{"formula": "KLaS2", "space_group": "R-3m", "property": "Seebeck coefficient against doping and temperature", "of": {"carriers": "holes"}, "method": {"name": "Boltzmann equation at a constant relaxation time, on r²SCAN's bands with spin–orbit coupling and without rVV10", "program": "The DFT code and BoltzTraP2 26.3.1", "known_error": "In our only tests with gaps over 1 eV in r²SCAN, on three oxides and TiCoSb, whose gaps reach 2.2 eV, it fell short of all 14 measured coefficients, typically by a third."}, "notes": ["BoltzTraP2 interpolated the bands from 196 k-points that symmetry leaves distinct, and misses further points near the edges by about 2 meV.", "Each mass is that of one parabolic band with as many holes and the same conductivity or Seebeck coefficient.", "The values without an axis are for grains of all orientations side by side.", "While one sign of carrier conducts, the coefficient depends on how the relaxation time changes with energy, and not on its length. The second set of values has scattering in proportion to the density of states, which in doped crystals missed measurements by more, nearly always falling short, and sometimes had the wrong sign.", "Doping only moves the Fermi level in the static crystal's bands, which is crude at 10²¹ per cm³. Phonon drag and polarons are left out, and whether the crystal can be so doped or so heated isn't calculated.", "The remaining notes are on the crystal's structure and ground state.", "The gap in r²SCAN+rVV10 is typically 20 to 30% too narrow, by our tests."], "caution": "Some of these results are doubtful; see the notes after them.", "structure": {"cell": {"a": 4.273, "c": 21.747}, "sites": [["K", "3a", 0, 0, 0], ["La", "3b", 0, 0, 0.5], ["S", "6c", 0, 0, 0.2374]], "relaxed_in": "r²SCAN+rVV10", "starting_structure": "a measured one from the Crystallography Open Database"}, "values": {"net_doping_per_cm3": [1e+18, 1e+19, 1e+20, 1e+21], "seebeck_coefficient_microvolt_per_K": {"300 K": [601, 407, 243, 156], "600 K": [803, 605, 410, 236], "900 K": [868, 669, 472, 280]}, "seebeck_coefficient_with_scattering_by_density_of_states_microvolt_per_K": {"300 K": [468, 273, 99, -5], "600 K": [635, 437, 244, 89], "900 K": [736, 538, 342, 169]}, "seebeck_coefficient_by_axis_microvolt_per_K": {"a": {"300 K": [595, 401, 237, 157], "600 K": [804, 606, 412, 239], "900 K": [871, 673, 476, 284]}, "c": {"300 K": [632, 438, 271, 152], "600 K": [797, 599, 403, 220], "900 K": [849, 650, 453, 258]}}, "conductivity_over_relaxation_time_1e18_per_ohm_m_s": {"300 K": [0.014, 0.14, 1.2, 8.0], "600 K": [0.0078, 0.078, 0.77, 6.9], "900 K": [0.0064, 0.064, 0.64, 6.1]}, "conductivity_over_relaxation_time_by_axis_1e18_per_ohm_m_s": {"a": {"300 K": [0.018, 0.17, 1.5, 9.5], "600 K": [0.0096, 0.096, 0.94, 8.4], "900 K": [0.0079, 0.079, 0.79, 7.6]}, "c": {"300 K": [0.0069, 0.068, 0.63, 5.1], "600 K": [0.0043, 0.043, 0.42, 3.8], "900 K": [0.0033, 0.033, 0.33, 3.1]}}, "fermi_level_below_the_valence_band_top_eV": {"300 K": [-0.1, -0.04, 0.02, 0.1], "600 K": [-0.32, -0.2, -0.08, 0.05], "900 K": [-0.56, -0.38, -0.2, -0.01]}, "conductivity_mass_in_electron_masses": {"300 K": [2.0, 2.0, 2.3, 3.5], "600 K": [3.6, 3.6, 3.7, 4.1], "900 K": [4.4, 4.4, 4.4, 4.6]}, "seebeck_mass_in_electron_masses": {"300 K": [2.3, 2.4, 3.0, 6.5], "600 K": [5.5, 5.5, 5.6, 6.5], "900 K": [6.0, 6.0, 6.1, 6.2]}, "highest_power_factor_over_relaxation_time_1e10_W_per_m_K2_s": {"300 K": 20, "600 K": 38, "900 K": 48}, "doping_at_that_power_factor_per_cm3": {"300 K": 1e+21, "600 K": 1e+21, "900 K": 1e+21}, "seebeck_coefficient_at_that_power_factor_microvolt_per_K": {"300 K": 156, "600 K": 236, "900 K": 280}, "gap_of_these_bands_eV": 2.95}, "ground_state": {"method": "r²SCAN+rVV10", "program": "dft", "energy_above_hull_meV_per_atom": 0, "magnetic_order": "none"}, "notes_on_the_results": {"notes": ["The bands have a gap of 2.95 eV, against a gap of 2.99 eV without spin–orbit coupling. r²SCAN puts empty f bands too low and filled ones too high, so these results would be unreliable if the narrow f bands of La lay near a band edge, which this calculation doesn't tell.", "Within 0.3 eV of their top, the valence bands have maxima at Γ (one valley), at Γ (one valley, 0.07 eV lower) and at Γ (one valley, 0.20 eV lower).", "The highest power factor is sought among the dopings of 10¹⁷ to 10²¹ per cm³ that give the coefficient the carriers' own sign, and leave the Fermi level within 0.5 eV of the gap. At 300, 600 and 900 K it is still rising at one of those limits."]}, "run_times": {"this_property": ["r²SCAN single point, 2 runs (4 atoms): 4 s (108 k-points) and 5 s (392 k-points) on 4 vCPUs (AMD EPYC).", "r²SCAN single point with band energies, 2 runs (4 atoms, 108 k-points): 5 s (bands at 68 k-points) and 6 s (bands at 8 k-points) on 4 vCPUs (AMD EPYC).", "r²SCAN+SOC single point with band energies, 2 runs (4 atoms, 108 k-points): 16 s (bands at 39 k-points) and 19 s (bands at 48 k-points) on 4 vCPUs (Intel Xeon).", "r²SCAN+SOC single point with band energies (4 atoms, 108 k-points, bands at 149 k-points): 11 s on 16 vCPUs (Intel Xeon).", "BoltzTraP2, band interpolation and Boltzmann transport (4 atoms, 7 bands, 196 irreducible k-points): 6 s on 4 vCPUs (AMD EPYC).", "BoltzTraP2, band interpolation and search for valleys (4 atoms, 7 bands, 196 irreducible k-points): 3 s on 4 vCPUs (AMD EPYC).", "Together these used 7.2 vCPU-minutes."]}}